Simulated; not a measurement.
{"formula": "AgPd3F9", "space_group": "C2/c", "property": "magnetic moments under pressure", "method": {"name": "r²SCAN, from cells of slightly less and more volume with the shape and atoms relaxed, at 0 K", "program": "dft", "known_error": "In our tests of r²SCAN on three strongly magnetic metals, the net moment's fall with pressure was within 12% of the measured one in two of them, but three times too small in YFe₂, and in 29 crystals whose d ln m/d ln V was 1 or more, another meta-GGA found no magnetic order in half, and typically differed by a factor of two in the rest."}, "notes": ["The remaining notes are on the crystal's structure and ground state.", "Without a U, r²SCAN can turn an insulating oxide or halide with moments into a metal.", "r²SCAN can give a metal moments that are too large, or that the real one lacks, and can choose the wrong order."], "caution": "The crystal's structure or ground state is in some doubt; see the notes after the results.", "values": {"log_moment_slope_with_log_volume": 0.03, "hydrostatic_bulk_modulus_GPa": 21.9}, "structure": {"cell": {"a": 17.467, "b": 7.689, "c": 6.13, "beta": 102.49}, "sites": [["Ag", "4c", 0.25, 0.25, 0], ["Pd", "4e", 0, 0.4869, 0.25], ["Pd", "8f", 0.1018, 0.1459, 0.5708], ["F", "4a", 0, 0, 0], ["F", "8f", 0.0773, 0.3294, 0.8167], ["F", "8f", 0.0775, 0.2993, 0.298], ["F", "8f", 0.1476, 0.0149, 0.8473], ["F", "8f", 0.2008, 0.2711, 0.6471]], "relaxed_in": "r²SCAN", "starting_structure": "a calculated one from the Alexandria database"}, "ground_state": {"method": "r²SCAN", "program": "dft", "energy_above_hull_meV_per_atom": 103, "magnetic_order": "ferrimagnetic", "kind_of_order_is_decided_in_this_method": false}, "notes_on_the_results": {"notes": ["With 2% less and more volume (steps of 0.02 in ln V), and the shape and atoms relaxed, in the same magnetic order, the pressure changes by +0.46 and −0.41 GPa, which is a bulk modulus of 21.9 GPa. Each 1% of volume changes a by 0.91%, b by 0.20% and c by 0.01%, and the angles too.", "The integral of the spin density's size, which is 0.18 μB per atom, changes by −0.19% when squeezed and by −0.08% when stretched, so d ln m/d ln V is 0.03. The net moment changes by −0.013 and +0.010 μB per formula unit.", "The remaining notes are on the crystal's structure and ground state.", "The magnetic order is undecided, since the lowest states are too close to rank with confidence.", "A distortion to a lower symmetry strains the crystal by up to 0.9% and shifts atoms by up to 0.05 Å, which is averaged out in the structure that is given."]}, "run_times": {"this_property": ["r²SCAN relaxation in a fixed cell, 11 runs (52 atoms, 120 k-points, spin-polarised): from 6.5 min to 14 min (both of those: 6 steps) on 16 vCPUs, summing to 1.7 h."]}}